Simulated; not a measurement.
{"formula": "Sr(IO3)2·H2O", "space_group": "C2/c", "property": "Seebeck coefficient against doping and temperature", "of": {"carriers": "electrons"}, "method": {"name": "Boltzmann equation at a constant relaxation time, on HSE06's bands with spin–orbit coupling, as our own script fitted them to its levels and r²SCAN's", "program": "The DFT code and BoltzTraP2 26.3.1", "known_error": "In our only tests with gaps over 1 eV in r²SCAN, on three oxides and TiCoSb, whose gaps reach 2.2 eV, it fell short of all 14 measured coefficients, typically by a third."}, "notes": ["BoltzTraP2 interpolated the bands from 174 k-points that symmetry leaves distinct, and misses further points near the edges by about 1 meV.", "Each mass is that of one parabolic band with as many electrons and the same conductivity or Seebeck coefficient.", "While one sign of carrier conducts, the coefficient depends on how the relaxation time changes with energy, and not on its length. The second set of values has scattering in proportion to the density of states, which in doped crystals missed measurements by more, nearly always falling short, and sometimes had the wrong sign.", "The highest power factor is sought among the dopings of 10¹⁷ to 10²¹ per cm³ that give the coefficient the carriers' own sign, and leave the Fermi level within 0.5 eV of the gap.", "Doping only moves the Fermi level in the static crystal's bands, which is crude at 10²¹ per cm³. Phonon drag and polarons are left out, and whether the crystal can be so doped or so heated isn't calculated.", "The remaining notes are on the crystal's structure and ground state.", "The gap in r²SCAN is typically 20 to 30% too narrow, by our tests."], "caution": "Some of these results are doubtful; see the notes after them.", "values": {"net_doping_per_cm3": [1e+18, 1e+19, 1e+20, 1e+21], "seebeck_coefficient_microvolt_per_K": {"300 K": [-581, -384, -199, -66], "600 K": [-678, -480, -286, -109], "900 K": [-724, -526, -329, -140]}, "seebeck_coefficient_with_scattering_by_density_of_states_microvolt_per_K": {"300 K": [-515, -319, -137, -58], "600 K": [-620, -423, -232, -89], "900 K": [-678, -480, -286, -110]}, "seebeck_coefficient_by_axis_microvolt_per_K": {"best conducting": {"300 K": [-592, -395, -211, -77], "600 K": [-694, -496, -301, -119], "900 K": [-737, -539, -341, -149]}, "second": {"300 K": [-560, -363, -174, -11], "600 K": [-630, -432, -235, -45], "900 K": [-667, -469, -271, -77]}, "third": {"300 K": [-554, -357, -166, -6], "600 K": [-622, -424, -226, -40], "900 K": [-662, -464, -266, -78]}}, "conductivity_over_relaxation_time_1e18_per_ohm_m_s": {"300 K": [0.03, 0.3, 2.9, 24], "600 K": [0.026, 0.26, 2.5, 22], "900 K": [0.023, 0.23, 2.2, 20]}, "conductivity_over_relaxation_time_by_axis_1e18_per_ohm_m_s": {"best conducting": {"300 K": [0.06, 0.6, 6.0, 59], "600 K": [0.059, 0.59, 5.9, 56], "900 K": [0.055, 0.55, 5.5, 52]}, "second": {"300 K": [0.02, 0.19, 1.8, 8.3], "600 K": [0.013, 0.13, 1.2, 6.6], "900 K": [0.0088, 0.088, 0.83, 5.2]}, "third": {"300 K": [0.0088, 0.087, 0.79, 3.0], "600 K": [0.0054, 0.054, 0.5, 2.5], "900 K": [0.0036, 0.035, 0.34, 2.0]}}, "fermi_level_above_the_conduction_band_bottom_eV": {"300 K": [-0.11, -0.05, 0.02, 0.15], "600 K": [-0.28, -0.16, -0.04, 0.14], "900 K": [-0.47, -0.29, -0.11, 0.11]}, "conductivity_mass_in_electron_masses": {"300 K": [0.95, 0.95, 0.98, 1.2], "600 K": [1.1, 1.1, 1.1, 1.3], "900 K": [1.2, 1.2, 1.3, 1.4]}, "seebeck_mass_in_electron_masses": {"300 K": [2.0, 2.0, 2.1, 2.3], "600 K": [2.1, 2.1, 2.1, 2.0], "900 K": [2.0, 2.0, 2.0, 1.8]}, "highest_power_factor_over_relaxation_time_1e10_W_per_m_K2_s": {"300 K": 13, "600 K": 30, "900 K": 41}, "doping_at_that_power_factor_per_cm3": {"300 K": 3e+20, "600 K": 5e+20, "900 K": 6e+20}, "seebeck_coefficient_at_that_power_factor_microvolt_per_K": {"300 K": -121, "600 K": -162, "900 K": -176}, "gap_of_these_bands_eV": 5.01}, "structure": {"cell": {"a": 13.26, "b": 7.738, "c": 8.906, "beta": 133.09}, "sites": [["Sr", "4e", 0, 0.1589, 0.25], ["H", "8f", 0.0269, 0.2384, 0.8618], ["I", "8f", 0.1889, 0.4674, 0.704], ["O", "4e", 0, 0.8338, 0.25], ["O", "8f", 0.0816, 0.3372, 0.0926], ["O", "8f", 0.1437, 0.0667, 0.621], ["O", "8f", 0.183, 0.4132, 0.5001]], "relaxed_in": "r²SCAN", "starting_structure": "a measured one from the Crystallography Open Database"}, "ground_state": {"method": "r²SCAN", "program": "dft", "energy_above_hull_meV_per_atom": 5, "magnetic_order": "none"}, "notes_on_the_results": {"notes": ["The bands are r²SCAN's, corrected by a fit to HSE06's own levels at 49 k-points. Near the edges the fit misses a point that is left out of it by about 9 meV, on average.", "The bands have a gap of 5.01 eV, against a gap of 4.09 eV in r²SCAN with spin–orbit coupling.", "Within 0.3 eV of their bottom, the conduction bands have minima at the zone-boundary point k = (0.5, 0.5, 0) (2 valleys) and at the zone-boundary point k = (1, 0, 0) (one valley, 0.29 eV higher). Here k is in the reciprocal axes of the conventional cell. Near the valence band's top the fit misses one of HSE06's own levels by 30 meV. Valleys with a barrier of under 15 meV between them count as one.", "The values without an axis are for grains of all orientations side by side. In so low a symmetry the axes are the conductivity's principal ones, which are found anew at each doping and temperature. It can conduct under 5% as well along the third as it does at best, so the coefficient there is of little use."]}, "run_times": {"this_property": ["r²SCAN+SOC single point with band energies, 7 runs (24 atoms, 3×3×3 k-mesh): from 16 s (bands at 7 k-points) to 45 s (bands at 68 k-points) on 16 vCPUs (AMD EPYC), summing to 3.1 min.", "Gaussian-process model of a hybrid's correction to the bands, 4 runs: 1 to 3 s each on 4 vCPUs (Intel Xeon), summing to 9 s.", "HSE06+SOC single point with band energies, 6 runs (24 atoms, 16 k-points, light settings): from 76 s to 1.7 min (both of those: bands at 6 k-points) on 32 vCPUs, summing to 9.0 min.", "BoltzTraP2, band interpolation and Boltzmann transport (24 atoms, 17 bands, 174 irreducible k-points): 6 s on 4 vCPUs (Intel Xeon).", "BoltzTraP2, band interpolation and search for valleys (24 atoms, 17 bands, 174 irreducible k-points): 3 s on 4 vCPUs (Intel Xeon).", "Together these used 5.7 vCPU-hours."]}}